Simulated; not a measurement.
{"formula": "Cu2InAlSe4", "space_group": "I-42m", "property": "electric field gradients and quadrupole couplings", "method": {"name": "r²SCAN", "program": "dft", "known_error": "In our tests on 74 crystals, 83 quadrupole couplings of various elements lay typically 10% from the measured ones, and within 25% four times in five, though small ones can be far off."}, "notes": ["The gradients are for atoms at rest. Vzz is the tensor's principal value of largest size. A coupling is the size of eQVzz/h, for the isotope's tabulated quadrupole moment Q (Stone, IAEA, INDC(NDS)-0833, 2021).", "Spin–orbit coupling is left out, which can move the gradients at and beside In. In our tests it moved some heavy elements' by next to nothing, and Bi's in Bi₂Se₃ by over half.", "The remaining notes are on the crystal's structure and ground state.", "r²SCAN puts Cu's and Ag's filled d levels too high, so such a compound's gap is typically 0.6 to 1.1 eV too narrow, and can close."], "caution": "Some of these results are doubtful; see the notes after them.", "structure": {"cell": {"a": 5.694, "c": 11.354}, "sites": [["Cu", "4d", 0, 0.5, 0.25], ["In", "2a", 0, 0, 0], ["Al", "2b", 0, 0, 0.5], ["Se", "8i", 0.2341, 0.2341, 0.3673]], "relaxed_in": "r²SCAN", "starting_structure": "a calculated one from the Alexandria database"}, "values": {"sites": {"Cu": {"Vzz_1e21_V_per_m2": -0.91, "asymmetry": 0.0, "Vzz_axis": "along c", "isotope": "63Cu", "quadrupole_coupling_size_MHz": 4.86, "highest_NQR_line_MHz": 2.43}, "In": {"Vzz_1e21_V_per_m2": 3.15, "asymmetry": 0.0, "isotope": "115In", "quadrupole_coupling_size_MHz": 58.9, "highest_NQR_line_MHz": 9.81}, "Al": {"Vzz_1e21_V_per_m2": -0.26, "asymmetry": 0.0, "isotope": "27Al", "quadrupole_coupling_size_MHz": 0.933, "highest_NQR_line_MHz": 0.28}, "Se": {"Vzz_1e21_V_per_m2": -13.7, "asymmetry": 0.89}}}, "ground_state": {"method": "r²SCAN", "program": "dft", "energy_above_hull_meV_per_atom": 5, "magnetic_order": "none"}, "notes_on_the_results": {"notes": ["By Löwdin's projections, Cu's d orbitals hold 9.84 electrons, and dxy + dx²−y² − (dxz + dyz)/2 − dz² is −0.02, with z along the axis of Vzz. These counts move charge from anions to cations, so they compare only between sites with like neighbours, and to about 0.03 electron. A positive imbalance makes Vzz more positive, but uneven p orbitals, which aren't counted, often outweigh it.", "Where the asymmetry is near 1, Vzz's sign and axis say little."]}, "run_times": {"this_property": ["r²SCAN single point with electric field gradients (8 atoms, 200 k-points): 13 s on 4 vCPUs (AMD EPYC).", "r²SCAN single point (8 atoms, 200 k-points): 20 s on 4 vCPUs (AMD EPYC).", "Together these used 2.2 vCPU-minutes."]}}